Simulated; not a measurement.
{"material": "amorphous Si₂₀In₁₂Te₆₈", "nominal_atomic_percent": {"In": 12.0, "Si": 20.0, "Te": 68.0}, "how_its_cells_were_made": "A learned potential (a NEP) cooled 6 melts of about 100 atoms (starting temperature 1200 K) at 0.7 K/ps, under 0.3 GPa, and another, PET-MAD, annealed them. VASP, in r²SCAN+rVV10 without spin, then relaxed each glass's atoms and volume at 0 K. The melts were cooled under a load, which was chosen to bring six trial glasses near their measured densities. So fast a quench leaves more disorder than a real glass has, and the composition may really crystallise or unmix.", "cell": "Number 4 of 6. One cell's values scatter about the glass's.", "atoms_in_the_cell": {"In": 12, "Si": 20, "Te": 68}, "structure": {"method": "A learned potential's quench, last relaxed in r²SCAN+rVV10 by our DFT code.", "cubic_cell_side_angstrom": 15.341, "positions_angstrom": {"In": [[3.17, 3.19, 6.73], [13.9, 2.38, 7.58], [14.0, 7.02, 13.92], [13.7, 11.07, 12.46], [9.16, 10.63, 1.4], [5.87, 9.37, 10.58], [10.96, 1.07, 4.34], [2.06, 15.23, 4.9], [10.16, 6.61, 11.52], [9.37, 11.66, 12.14], [10.22, 2.74, 12.61], [6.16, 4.64, 9.68]], "Si": [[4.77, 12.7, 8.16], [2.07, 2.19, 9.91], [8.03, 13.47, 14.86], [10.29, 0.83, 0.82], [11.91, 8.8, 3.92], [4.27, 8.21, 4.04], [11.33, 12.14, 8.47], [6.18, 6.21, 1.73], [8.53, 13.16, 7.11], [14.53, 8.12, 10.22], [6.65, 7.73, 15.28], [0.93, 13.99, 13.9], [0.36, 0.82, 10.78], [14.33, 7.09, 2.56], [4.66, 6.85, 7.63], [12.64, 8.63, 7.59], [0.87, 0.93, 14.61], [14.91, 3.94, 1.13], [10.39, 3.66, 9.41], [3.43, 11.8, 4.69]], "Te": [[7.82, 0.51, 0.4], [12.16, 4.3, 11.1], [11.31, 14.48, 2.36], [4.55, 15.0, 14.04], [9.14, 5.13, 13.75], [10.35, 12.4, 14.78], [5.22, 11.04, 6.32], [9.1, 8.09, 0.32], [8.38, 9.09, 11.95], [13.21, 11.07, 7.18], [0.9, 3.95, 8.38], [14.99, 4.86, 3.51], [4.17, 11.59, 10.31], [7.29, 13.52, 12.46], [7.73, 6.26, 3.73], [10.73, 14.4, 7.48], [0.32, 10.31, 10.68], [8.74, 1.68, 5.95], [3.66, 6.08, 9.81], [6.54, 0.14, 4.8], [3.04, 10.08, 2.9], [1.65, 4.86, 15.34], [10.42, 3.13, 2.05], [8.8, 5.66, 9.12], [11.73, 12.71, 10.95], [2.53, 14.05, 7.63], [7.8, 3.13, 3.01], [4.14, 8.08, 12.52], [3.98, 1.17, 8.59], [1.37, 11.77, 6.15], [14.88, 14.11, 5.19], [13.68, 0.34, 9.42], [3.13, 1.55, 0.22], [6.71, 8.9, 3.94], [6.76, 12.06, 1.22], [3.96, 13.87, 3.39], [14.87, 1.42, 1.38], [11.5, 3.77, 7.17], [2.99, 12.9, 14.86], [15.08, 2.25, 12.78], [1.43, 14.0, 11.44], [3.2, 3.14, 11.99], [14.46, 9.13, 4.03], [13.74, 1.47, 4.89], [11.87, 7.08, 2.02], [14.28, 12.72, 14.67], [5.87, 2.52, 11.44], [9.19, 10.89, 8.06], [2.88, 7.8, 6.16], [8.01, 13.18, 4.63], [12.13, 9.03, 13.63], [10.74, 11.01, 3.69], [14.84, 7.42, 7.8], [11.05, 7.57, 5.98], [6.44, 3.9, 0.71], [11.94, 8.61, 10.07], [0.06, 6.26, 11.65], [11.65, 0.88, 14.09], [6.36, 6.19, 13.19], [12.91, 4.67, 15.1], [3.86, 6.15, 2.71], [6.66, 8.28, 8.1], [6.77, 14.21, 8.6], [5.17, 9.67, 14.66], [9.11, 1.66, 10.26], [2.66, 2.47, 4.17], [5.63, 4.63, 6.73], [0.71, 7.47, 0.57]]}}, "density": {"method": "The volume that VASP's r²SCAN+rVV10 gave after the learned potential's quench.", "known_error": "It was about 4% under the measured density in 32 chalcogenide glasses and films.", "g_per_cm3": 4.88}, "thermal_conductivity": {"method": "Calculated by the harmonic theory of Allen and Feldman, in r²SCAN+rVV10 without spin, by our plane-wave PAW DFT code. That relaxed the cell's atoms again at its volume, to 0.003 eV/Å, and found its force constants by perturbation theory, at 300 eV and Γ. They were interpolated to 4×4×4 wavevectors, with the long-ranged forces of the Born charges. A mode's diffusivity sums its couplings to the others by the heat flux, and we gave that sum's delta function a Gaussian's standard deviation of 0.32 meV, which is four spacings of the lower half of the modes. The modes have Bose–Einstein statistics, and the structure is frozen at every temperature. Anharmonicity, the long free paths of sound waves, any electrons' heat and a film's interfaces are left out.", "known_error": "It usually reads low, and it failed its check on changes. For about 35 chalcogenide glasses and films at room temperature, it gave a median of about 0.75 of the measured value, and 0.6 to 1.15 for eight in ten. Most bulk selenides read about 0.7, as did Ge₂Sb₂Te₅, the best-measured film, while one laboratory's films and two Te-rich glasses mostly read high. It followed the changes among bulk Ge–Ga–Se glasses, but among like tellurides it did worse than assuming none. Other temperatures are unchecked, and many such glasses soften or crystallise below 600 K.", "at_300_k_w_per_m_k": 0.107, "along_x_y_and_z_at_300_k_w_per_m_k": [0.0997, 0.114, 0.109], "by_temperature_w_per_m_k": {"100 K": 0.0999, "150 K": 0.104, "200 K": 0.106, "250 K": 0.107, "300 K": 0.107, "400 K": 0.108, "500 K": 0.108, "600 K": 0.108}}, "dielectric_response": {"method": "Perturbation theory in r²SCAN+rVV10 by our DFT code, on one shifted k-point, with the ions' part from the harmonic modes at Γ. One soft mode can dominate that part in a cell.", "known_error": "These weren't checked against measurements, and defect levels in a quenched cell's gap can inflate them. In 99 chalcogenide cells the electronic constant was a median 6% above that of a method in VASP, and the static one 9%.", "electronic_dielectric_constant": 9.41, "static_dielectric_constant": 14.9, "mean_born_charges_e": {"In": 2.67, "Si": 1.88, "Te": -1.03}}, "run_times": ["r²SCAN+rVV10 relaxation, perturbation theory with a field and Allen–Feldman sums in our DFT code (100 atoms): 2,419 s on 16 vCPUs (AMD EPYC)."]}